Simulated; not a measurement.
{"formula": "CuAuO2", "space_group": "C2/m", "property": "Bader charges", "method": {"name": "r²SCAN, with Bader's analysis of the density", "program": "our DFT code", "known_error": "In our tests on over 100 crystals, our DFT code's and VASP's mean charges of an element differed by 0.01 e in the median, and by about 0.3 e at most, in perchlorates, where our DFT code's match a calculation with all the electrons."}, "notes": ["A Bader charge is not an oxidation state: in a salt it's usually smaller, and in an alloy it also counts how the atoms share the space.", "Our own script averages the atoms' charges, and gives any maximum of the density on a bond between two like atoms of a non-metal or metalloid to those atoms.", "Electrons between the atoms, as in an electride, count as an atom's unless the density has a maximum there.", "The values leave out spin–orbit coupling.", "The remaining notes are on the crystal's structure and ground state.", "r²SCAN binds monovalent Cu in oxides too weakly against divalent Cu and the metal, by about 0.1 eV for each Cu atom in our test against measurement. So it makes Cu₂O unstable against CuO and Cu, though the real one is stable.", "Without a U, r²SCAN can turn an insulating oxide or halide with moments into a metal.", "r²SCAN can give a metal moments that are too large, or that the real one lacks, and can choose the wrong order."], "caution": "The crystal's structure or ground state is in some doubt; see the notes after the results.", "values": {"mean_charges_e": {"Cu": 1.3, "Au": 0.58, "O": -0.94}, "mean_basin_volumes_Å3": {"Cu": 8.9, "Au": 19.7, "O": 11.1}}, "structure": {"cell": {"a": 6.045, "b": 2.787, "c": 6.08, "beta": 97.59}, "sites": [["Cu", "2a", 0, 0, 0], ["Au", "2d", 0, 0.5, 0.5], ["O", "4i", 0.4102, 0, 0.1716]], "relaxed_in": "r²SCAN", "starting_structure": "a calculated one from the Materials Project"}, "ground_state": {"method": "r²SCAN", "program": "our DFT code", "energy_above_hull_meV_per_atom": 24, "magnetic_order": "ferromagnetic", "kind_of_order_is_decided_in_this_method": false}, "notes_on_the_results": {"notes": ["The remaining notes are on the crystal's structure and ground state.", "The crystal lies 24 meV per atom above another structure of this formula, one built by analogy with a form of AgCuO₂, in space group P6_3/mmc.", "The magnetic order is undecided, since the lowest states are too close to rank with confidence."]}, "run_times": {"this_property": ["Our DFT code, r²SCAN single point with Bader charges (4 atoms, 4,608 k-points, spin-polarised): 52 s on 16 vCPUs (AMD EPYC)."]}}